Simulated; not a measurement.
{"formula": "Mg2NbMoO6", "space_group": "R3", "property": "Bader charges", "method": {"name": "r²SCAN+U (U = 2.7 eV on Mo), with Bader's analysis of the density", "program": "our DFT code", "known_error": "In our tests on over 100 crystals, our DFT code's and VASP's mean charges of an element differed by 0.01 e in the median, and by about 0.3 e at most, in perchlorates, where our DFT code's match a calculation with all the electrons."}, "notes": ["A Bader charge is not an oxidation state: in a salt it's usually smaller, and in an alloy it also counts how the atoms share the space.", "Our own script averages the atoms' charges, and gives any maximum of the density on a bond between two like atoms of a non-metal or metalloid to those atoms.", "The remaining notes are on the crystal's structure and ground state.", "In r²SCAN+U, our DFT code puts Mo₂O₃, of which our lists have no measured sample, 0.2 eV per Mo below a mixture of Mo and MoO₂, with the metal at its fitted energy. VASP, whose U acts on other orbitals, puts it 0.1 eV above. So the energy of a reaction in which trivalent Mo changes its valence is unsure by a few tenths of an eV per Mo, which can bear on the energy above the hull.", "The gap in r²SCAN+U may be too narrow, but a U on Mo or W can also open a gap in a crystal that is really a metal.", "r²SCAN+U can choose the wrong magnetic order, or give one to a crystal that really has none."], "structure": {"cell": {"a": 5.221, "c": 14.099}, "sites": [["Mg", "3a", 0, 0, 0], ["Mg", "3a", 0, 0, 0.4951], ["Nb", "3a", 0, 0, 0.2046], ["Mo", "3a", 0, 0, 0.7033], ["O", "9b", 0.0283, 0.3408, 0.2715], ["O", "9b", 0.0401, 0.6699, 0.7758]], "relaxed_in": "r²SCAN+U (U = 2.7 eV on Mo)", "starting_structure": "a calculated one from the Alexandria database"}, "values": {"mean_charges_e": {"Mg": 1.76, "Nb": 2.87, "Mo": 1.99, "O": -1.4}, "mean_basin_volumes_Å3": {"Mg": 4.7, "Nb": 9.0, "Mo": 12.4, "O": 13.4}}, "ground_state": {"method": "r²SCAN+U", "program": "our DFT code", "energy_above_hull_meV_per_atom": 30, "magnetic_order": "antiferromagnetic"}, "run_times": {"this_property": ["Our DFT code, r²SCAN+U single point with Bader charges (20 atoms, 196 k-points, spin-polarised): 21 s on 16 vCPUs (AMD EPYC)."]}}